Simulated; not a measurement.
{"formula": "ZnGa6Al2", "space_group": "P-6m2", "property": "Bader charges", "method": {"name": "r²SCAN, with Bader's analysis of the density", "program": "our DFT code", "known_error": "In our tests on over 100 crystals, our DFT code's and VASP's mean charges of an element differed by 0.01 e in the median, and by about 0.3 e at most, in perchlorates, where our DFT code's match a calculation with all the electrons."}, "notes": ["Sites are numbered by element in the order of the structure's list, and are given only where an element's atoms differ by 0.05 e or more.", "A Bader charge is not an oxidation state: in a salt it's usually smaller, and in an alloy it also counts how the atoms share the space.", "Our own script averages the atoms' charges, and gives any maximum of the density on a bond between two like atoms of a non-metal or metalloid to those atoms.", "Electrons between the atoms, as in an electride, count as an atom's unless the density has a maximum there."], "values": {"mean_charges_e": {"Zn": 0.04, "Ga": -0.13, "Al": 0.36}, "charges_of_unlike_sites_e": {"Ga1": -0.15, "Ga2": -0.2, "Ga3": -0.02}, "mean_basin_volumes_Å3": {"Zn": 15.8, "Ga": 18.0, "Al": 15.0}}, "structure": {"cell": {"a": 2.865, "c": 21.673}, "sites": [["Zn", "1a", 0, 0, 0], ["Ga", "2g", 0, 0, 0.2238], ["Ga", "2g", 0, 0, 0.4392], ["Ga", "2h", "1/3", "2/3", 0.1073], ["Al", "2h", "1/3", "2/3", 0.3328]], "relaxed_in": "r²SCAN", "starting_structure": "a calculated one from the Alexandria database"}, "ground_state": {"method": "r²SCAN", "program": "our DFT code", "energy_above_hull_meV_per_atom": 129, "magnetic_order": "none"}, "run_times": {"this_property": ["Our DFT code, r²SCAN single point with Bader charges (9 atoms, 867 k-points): 26 s on 4 vCPUs (AMD EPYC)."]}}